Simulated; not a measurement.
{"formula": "BaCm2F8", "space_group": "C2/m", "property": "refractive index and optical absorption", "method": {"name": "r²SCAN by independent particles, moved to HSE06's gap, without excitons, local fields, phonons or spin–orbit coupling", "program": "dft", "known_error": "We have no test on magnets, and in our tests on 54 other crystals with direct gaps over 1.2 eV, it missed the refractive index measured below the gap by 3% on average."}, "notes": ["In a magnet one shift for all transitions is crude, and those within an ion's own shell, which colour many such crystals, are missing. If p, d or f levels of Cm form a band edge, spin–orbit coupling mixes them, which can brighten a weak or forbidden transition, though not one that parity forbids, and can shrink the spread between polarisations. r²SCAN misplaces the f levels of Cm, so the transitions from or to them are unreliable.", "Spin–orbit coupling, which is left out, narrows the band gap by an estimated 0.88 eV, and may move the onsets by as much.", "The onsets share the error of HSE06's gap. We have no test on such magnets, and in our tests on four magnetic dioxides of actinides HSE06 missed the measured gap by 0.3 eV on average.", "The remaining notes are on the crystal's structure and ground state.", "Nearly all the compounds of Cm from which the hull is built are copies of like elements' compounds, so a missing competing phase is likelier than usual.", "The gap of a halide in r²SCAN is typically 25 to 35% too narrow, by our tests.", "With spin–orbit coupling a gap in r²SCAN is usually too narrow, so it needn't be nearer the real one than the gap without.", "r²SCAN can choose the wrong magnetic order, or give one to a crystal that really has none."], "values": {"refractive_index_at_long_wavelengths": 1.59, "electronic_permittivity": 2.52, "refractive_index_at_589_nm": 1.59, "refractive_index_at_589_nm_by_polarisation": {"at 30° from c": 1.58, "at 19° from a": 1.6, "along b": 1.6}, "birefringence_at_long_wavelengths": 0.02, "birefringence_at_589_nm": 0.02, "abbe_number": 96, "onset_of_direct_absorption_at_1_per_μm_eV": 7.31, "onset_above_band_gap_eV": 0.15, "onset_of_direct_absorption_at_10_per_μm_eV": 7.65, "direct_absorption_at_589_nm_per_μm": 0, "efficiency_of_an_ideal_solar_cell_0.5_μm_thick_by_direct_absorption_percent": 0.0}, "structure": {"cell": {"a": 7.21, "b": 10.801, "c": 4.376, "beta": 101.09}, "sites": [["Ba", "2a", 0, 0, 0], ["Cm", "4h", 0, 0.3233, 0.5], ["F", "4g", 0, 0.2501, 0], ["F", "4i", 0.3827, 0, 0.2088], ["F", "8j", 0.1864, 0.1367, 0.5639]], "relaxed_in": "r²SCAN", "starting_structure": "a guess, made by putting other elements into another crystal's structure, with its cell estimated from like compounds, by learned potentials and a fit to DFT's volumes"}, "ground_state": {"method": "r²SCAN", "program": "dft", "energy_above_hull_meV_per_atom": 20, "magnetic_order": "antiferromagnetic"}, "notes_on_the_results": {"notes": ["Every transition is moved up by 2.41 eV, which makes the least direct gap 7.21 eV, as in HSE06. The band gap in HSE06 is 7.16 eV, and without phonons nothing is absorbed between the two.", "The transition across r²SCAN's least direct gap is forbidden or nearly so: its Kane energy 2|p|²/m is under 0.01 eV. No transition at that point up to 3.0 eV higher has a mean Kane energy of 1 eV.", "Some polarisation reaches 1 per μm at 7.29 eV, and at 7.46 eV all of them do, a spread of 0.17 eV. The first polarisation lies at 37° from a and the last at 4° from a, 33° apart. In between, the strongest absorption falls back to 1.5 per μm, at 7.44 eV.", "Up to 14 eV, the mean ε₂, smoothed by 0.1 eV, has peaks of 0.35 at 7.7 eV, 0.92 at 9.2 eV and 1.8 at 10.3 eV."]}, "run_times": {"this_property": ["HSE06 single point with band energies (22 atoms, 18 k-points, bands at 5 k-points, spin-polarised): 11 min on 16 vCPUs (Intel Xeon).", "r²SCAN single point with independent-particle optics, 2 runs (22 atoms, 120 k-points, spin-polarised): 51 s (1 k-point for the optics, 102 empty bands) and 67 min (128 empty bands, k·p interpolation between the k-points) on 16 vCPUs (Intel Xeon).", "Together these used 21 vCPU-hours."]}}